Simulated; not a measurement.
{"formula": "Ti6AlGe", "space_group": "P-6m2", "property": "electric field gradients and quadrupole couplings", "method": {"name": "r²SCAN", "program": "dft", "known_error": "In our tests on 74 crystals, 83 quadrupole couplings of various elements lay typically 10% from the measured ones, and within 25% four times in five, though small ones can be far off."}, "notes": ["The gradients are for atoms at rest. Vzz is the tensor's principal value of largest size. A coupling is the size of eQVzz/h, for the isotope's tabulated quadrupole moment Q (Stone, IAEA, INDC(NDS)-0833, 2021). A site's number counts its element's sites in the structure's order."], "caution": "Some of these results are doubtful; see the notes after them.", "values": {"sites": {"Ti1": {"Vzz_1e21_V_per_m2": -2.84, "asymmetry": 0.25, "isotope": "49Ti", "quadrupole_coupling_size_MHz": 16.9, "highest_NQR_line_MHz": 3.61}, "Ti2": {"Vzz_1e21_V_per_m2": -3.79, "asymmetry": 0.63, "isotope": "49Ti", "quadrupole_coupling_size_MHz": 22.6, "highest_NQR_line_MHz": 4.65}, "Al": {"Vzz_1e21_V_per_m2": -0.54, "asymmetry": 0.0, "Vzz_axis": "along c", "isotope": "27Al", "quadrupole_coupling_size_MHz": 1.9, "highest_NQR_line_MHz": 0.57}, "Ge": {"Vzz_1e21_V_per_m2": -2.02, "asymmetry": 0.0, "isotope": "73Ge", "quadrupole_coupling_size_MHz": 9.58, "highest_NQR_line_MHz": 1.6}}}, "structure": {"cell": {"a": 5.707, "c": 4.605}, "sites": [["Ti", "3j", 0.4954, 0.5046, 0], ["Ti", "3k", 0.8365, 0.1635, 0.5], ["Al", "1a", 0, 0, 0], ["Ge", "1d", "1/3", "2/3", 0.5]], "relaxed_in": "r²SCAN", "starting_structure": "a calculated one from the Alexandria database"}, "ground_state": {"method": "r²SCAN", "program": "dft", "energy_above_hull_meV_per_atom": 34, "magnetic_order": "none"}, "notes_on_the_results": {"notes": ["By Löwdin's projections, Al's p orbital along the axis of Vzz holds 0.98 electrons, and the two across it 0.93 each on average. These counts move charge from anions to cations, so they compare only between sites with like neighbours, and to about 0.03 electron. In our tests an imbalance of under 0.2 electron followed the gradient poorly.", "At Ti1, Ti2 and Ge, a coarser mesh of k-points may change the gradient by up to a quarter, or by 0.04 × 10²¹ V/m² where it is small."]}, "run_times": {"this_property": ["r²SCAN single point with electric field gradients (8 atoms, 4,050 k-points): 15 s on 16 vCPUs (AMD EPYC).", "r²SCAN single point with electric field gradients (8 atoms, 1,694 k-points): 26 s on 4 vCPUs (AMD EPYC).", "r²SCAN single point (8 atoms, 891 k-points): 20 s on 4 vCPUs (AMD EPYC).", "Together these used 7.1 vCPU-minutes."]}}